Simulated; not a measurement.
{"formula": "Cs2AgICl6", "space_group": "I4/mmm", "property": "band gap", "method": {"name": "HSE06, without phonons or spin–orbit coupling, but for the values that name the coupling", "program": "dft", "known_error": "In our tests on 80 compounds of Cu or Ag, HSE06 missed the measured gap by 0.35 eV on average, and was usually too narrow."}, "notes": ["The change that spin–orbit coupling makes to the gap is from HSE06 made self-consistent with it.", "Coordinates of k are in the reciprocal axes of the conventional cell.", "The remaining notes are on the crystal's structure and ground state.", "The ground state's two gaps alone don't show whether spin–orbit coupling has inverted the bands."], "caution": "Some of these results are doubtful; see the notes after them.", "structure": {"cell": {"a": 7.782, "c": 10.76}, "sites": [["Cs", "4d", 0, 0.5, 0.25], ["Ag", "2a", 0, 0, 0], ["I", "2b", 0, 0, 0.5], ["Cl", "4e", 0, 0, 0.2659], ["Cl", "8h", 0.2154, 0.2154, 0]], "relaxed_in": "r²SCAN+rVV10", "starting_structure": "a calculated one from the Alexandria database"}, "values": {"band_gap_eV": 0.5, "gap_type": "indirect", "valence_top_at": "zone-boundary point k = (0.5, 0.5, 0)", "conduction_bottom_at": "zone-boundary point k = (0, 0, 1)", "least_direct_gap_eV": 0.6, "least_direct_gap_at": "zone-boundary point k = (0.5, 0.5, 0)", "band_gap_with_spin_orbit_eV": 0.3, "least_direct_gap_with_spin_orbit_eV": 0.35}, "ground_state": {"method": "r²SCAN+rVV10", "program": "dft", "energy_above_hull_meV_per_atom": 59, "band_gap_eV": 0.2, "band_gap_with_spin_orbit_eV": 0.08, "magnetic_order": "none"}, "notes_on_the_results": {"notes": ["In so narrow a gap the coupling may have inverted the bands, which this calculation doesn't check."]}, "run_times": {"this_property": ["HSE06 single point with band energies, 4 runs (10 atoms): from 19 s (3×3×3 k-mesh, bands at 5 k-points) to 37 s (75 k-points, bands at 4 k-points) on 16 vCPUs (Intel Xeon), summing to 1.9 min.", "HSE06 single point, 2 runs (10 atoms): 9 s (3×3×3 k-mesh) and 27 s (75 k-points) on 16 vCPUs (Intel Xeon).", "HSE06+SOC single point with band energies, 3 runs (10 atoms, 75 k-points, bands at 3 k-points): 2.2 to 3.0 min each on 32 vCPUs (Intel Xeon), summing to 7.5 min.", "Together these used 4.7 vCPU-hours."]}}